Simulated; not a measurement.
{"formula": "Zr8C2N3", "space_group": "C2/m", "property": "optical response and colour of a metal", "method": {"name": "r²SCAN", "program": "dft", "known_error": "In our tests on 21 metals, its reflectance near 633 nm missed the measured one by 4 percentage points in the median, but by 19 to 28 in copper, TiN and AuAl₂, and in an earlier test by 38 in VN."}, "notes": ["The spectrum is that of independent particles, without local fields or spin–orbit coupling. The free electrons' damping isn't calculated, but taken as 0.1 eV. The transitions between bands are smeared by 0.1 eV, and their lifetimes, which would smooth peaks and dips, are left out.", "A reflectance is a flat surface's at normal incidence, and the colour is that of its mirror reflection in daylight. They and ε are means over polarisations. The film is free-standing and has that mean ε, and the sunlight is AM1.5G. The sphere is far smaller than the wavelength, and a value for a range is a mean over photon energy.", "The lowest plasmon is taken as the first energy at which ε₁ rises through zero with an ε₂ under 2, or under 5 if that zero is sharp. The strongest peak of energy loss can lie far higher. Over 8 eV ε₁ often grazes zero, so the plasmon can be many eV wide, and another zero could have counted. Its energy hasn't been tested against measurement."], "structure": {"cell": {"a": 10.746, "b": 6.576, "c": 5.634, "beta": 91.41}, "sites": [["Zr", "4i", 0.1145, 0, 0.6781], ["Zr", "4i", 0.3803, 0, 0.3384], ["Zr", "8j", 0.1292, 0.2438, 0.1666], ["C", "4i", 0.2595, 0, 1.0009], ["N", "2a", 0, 0, 0], ["N", "4h", 0, 0.2491, 0.5]], "relaxed_in": "r²SCAN", "starting_structure": "a calculated one from the Alexandria database"}, "values": {"unscreened_plasma_energy_of_free_electrons_eV": 2.8, "least_unscreened_plasma_energy_over_polarisations_eV": 2.6, "polarisation_of_plasmon_and_onset": "in the direction in which the crystal conducts best", "lowest_plasmon_eV": 17.05, "interband_onset_eV": null, "reflectance_percent": {"450 nm": 43, "550 nm": 42, "633 nm": 48, "650 nm": 49}, "permittivity_at_633_nm": {"ε1": 1.0, "ε2": 15}, "interband_ε2": {"0.5 eV": 50, "0.75 eV": 34, "1 eV": 28, "1.25 eV": 23, "1.5 eV": 20, "2 eV": 14, "3 eV": 11, "5 eV": 8.1}, "colour_CIELAB": {"L*": 71, "a*": 5, "b*": 0, "C*": 5}, "sunlight_absorbed_by_an_opaque_piece_percent": 49, "daylight_through_a_10_nm_film_percent": 34, "width_of_hyperbolic_range_eV": 0.0, "absorption_of_a_small_sphere_in_water_um2_per_um3": {"400 to 700 nm": 17, "700 to 1350 nm": 6.3}, "mean_interband_ε2_from_800_to_2500_nm": 29}, "ground_state": {"method": "r²SCAN", "program": "dft", "energy_above_hull_meV_per_atom": 97, "magnetic_order": "none"}, "notes_on_the_results": {"notes": ["The free electrons' plasma energy is 2.80 eV (3.0 nearly perpendicular to the ab plane, 2.8 at 3° from a and 2.6 along b). The plasmon is given for light polarised in the direction in which the crystal conducts best. That polarisation's ε₁ first rises through zero at 1.03 eV, but with an ε₂ of 27 that is too damped to count as a plasmon. The lowest zero that is sharp, or has little loss, is the plasmon at 17.05 eV.", "For light polarised in the direction in which the crystal conducts best, the ε₂ of the transitions between bands is already over 1 at 0.3 eV, the lowest energy that is looked at, so no onset is given. A clear window, in which it stays under 1 just above the plasmon, is looked for only where the plasmon lies under 5 eV.", "At 633 nm, by axis, ε is −1.1 + 14i at 25° from a, 0.92 + 16i at 27° from c and 3.2 + 15i along b. Depending on the polarisation, the reflectance runs from 45 to 49%, a contrast of 4 points.", "The absorption of a small sphere of it in water has no strong, clear peak between 0.5 and 5 eV, but rises to 45 μm² per μm³ by 5 eV. The sphere's plasmon needs ε₁ near −3.5 and a small ε₂.", "From 0.60 eV to 2.10 eV, ε₁ is negative for one polarisation and positive for another, and that is the widest of several such stretches. But to count as hyperbolic it has to be larger in size than ε₂ in both, and no such range is 0.05 eV wide. Within that stretch it comes nearest at 0.72 eV, where ε is −8.0 + 43i at 30° from c and 6.4 + 34i at 32° from a."]}, "run_times": {"this_property": ["r²SCAN single point with independent-particle optics (13 atoms, 300 k-points, 101 empty bands): 81 min on 16 vCPUs (AMD EPYC)."]}}